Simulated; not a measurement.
{"formula": "Sr2PtGa3", "space_group": "P-6m2", "property": "Bader charges", "method": {"name": "r²SCAN, with Bader's analysis of the density", "program": "our DFT code", "known_error": "In our tests on over 100 crystals, our DFT code's and VASP's mean charges of an element differed by 0.01 e in the median, and by about 0.3 e at most, in perchlorates, where our DFT code's match a calculation with all the electrons."}, "notes": ["Sites are numbered by element in the order of the structure's list, and are given only where an element's atoms differ by 0.05 e or more.", "A Bader charge is not an oxidation state: in a salt it's usually smaller, and in an alloy it also counts how the atoms share the space.", "Our own script averages the atoms' charges, and gives any maximum of the density on a bond between two like atoms of a non-metal or metalloid to those atoms.", "Electrons between the atoms, as in an electride, count as an atom's unless the density has a maximum there.", "The values leave out spin–orbit coupling."], "structure": {"cell": {"a": 4.308, "c": 9.36}, "sites": [["Sr", "2g", 0, 0, 0.2426], ["Pt", "1c", "1/3", "2/3", 0], ["Ga", "1d", "1/3", "2/3", 0.5], ["Ga", "1e", "2/3", "1/3", 0], ["Ga", "1f", "2/3", "1/3", 0.5]], "relaxed_in": "r²SCAN", "starting_structure": "a calculated one, made by putting other elements into a structure from the Materials Project or the Crystallography Open Database and relaxing it with the learned potential PET-OMat"}, "values": {"mean_charges_e": {"Sr": 1.4, "Pt": -1.54, "Ga": -0.42}, "charges_of_unlike_sites_e": {"Ga1": -0.64, "Ga2": 0.08, "Ga3": -0.7}, "mean_basin_volumes_Å3": {"Sr": 20.2, "Pt": 33.2, "Ga": 25.6}}, "ground_state": {"method": "r²SCAN", "program": "our DFT code", "energy_above_hull_meV_per_atom": 21, "magnetic_order": "none"}, "run_times": {"this_property": ["Our DFT code, r²SCAN single point with Bader charges (6 atoms, 864 k-points): 28 s on 4 vCPUs (AMD EPYC)."]}}